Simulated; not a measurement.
{"formula": "Ba4GaAs4", "space_group": "P4_2/nmc", "property": "plasma frequency and Fermi velocity", "method": {"name": "r²SCAN+rVV10", "program": "The DFT code and BoltzTraP2 26.3.1", "known_error": "In our tests on 28 metals, its plasma frequencies missed the measured ones by 13% in the median and were mostly too high, most of all in the magnets Fe and FeSn, at 1.7 and 2.6 times the measured."}, "notes": ["BoltzTraP2 interpolated the bands from 252 irreducible k-points. The sums over the Fermi surface are at 300 K, without spin–orbit coupling. The plasma frequency is Drude's, unscreened. All electrons are taken to have one mean free path λ, which isn't calculated. Correlations that make electrons heavier are left out."], "structure": {"origin_choice": 2, "cell": {"a": 9.399, "c": 6.803}, "sites": [["Ba", "8g", 0.25, 0.0167, 0.5572], ["Ga", "2a", 0.75, 0.25, 0.75], ["As", "8g", 0.25, 0.5244, 0.0501]], "relaxed_in": "r²SCAN+rVV10", "starting_structure": "a calculated one from the Alexandria database"}, "values": {"plasma_frequency_eV": 1.8, "rms_fermi_velocity_1e5_m_per_s": 2.33, "resistivity_times_mean_free_path_1e-16_ohm_m2": 36.7}, "ground_state": {"method": "r²SCAN+rVV10", "program": "dft", "energy_above_hull_meV_per_atom": 62, "magnetic_order": "none"}, "notes_on_the_results": {"notes": ["On their own k-mesh, these sums have 0.76 states per eV and atom at the Fermi level."]}, "run_times": {"this_property": ["r²SCAN+rVV10 single point with band energies, 7 runs (18 atoms, 72 k-points): from 20 s (bands at 24 k-points) to 2.3 min (bands at 320 k-points) on 16 vCPUs (Intel Xeon), summing to 8.0 min.", "BoltzTraP2, band interpolation and Boltzmann transport, 4 runs (18 atoms, 10 bands): from 3 s (24 irreducible k-points) to 3 s (252 irreducible k-points) on 4 vCPUs (AMD EPYC), summing to 12 s.", "Together these used 2.2 vCPU-hours."]}}